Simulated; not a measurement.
{"material": "amorphous SiO₂/largely crystalline HfO₂ with an oxide layer of 50% Gd and 50% Ta", "family": "dipole layers between amorphous silica and largely crystalline hafnia", "design": {"dopant": "Gd", "codopant": "Ta", "share": 50}, "added_cations_1e14_per_cm2": {"Gd": 3.63, "Ta": 3.63}, "method": "Learned potentials made this structure. NEP89 quenched the two films, and PET-MAD relaxed them, and then, with every mass set to 25 u, melted the middle of the stack at 5000 K, held it at 3200 K for 4.5 ps, cooled it to 1400 K in 9 ps and then to 100 K, and relaxed it. r²SCAN in VASP at 420 eV (PAW, Γ point, dipole correction) then relaxed it for up to 12 steps, towards 0.12 eV/Å. Atoms tagged 0 stayed where the potentials put them, and those tagged 2 moved as one body. A threshold shift is the vacuum step of a blank, which is the same stack with a layer of HfO₂, less this stack's. The learned potential is poor for open 4f shells, so it melted Y in place of Gd, and only the DFT relaxation tells the two apart. There Gd is trivalent, with its 4f electrons held in the core, so their levels are left out of the gap. Our DFT code has no PAW file of Eu, Gd or Yb with 4f in the core, so VASP calculated these cells. The undoped ones are our DFT code's.", "check_against_measurements": "This method missed its check: for six elements, differences between mean shifts were 0.32 V off, where 0.25 was allowed and predicting no change gives 0.44. That supports a large change's direction, and not its size. The other quantities are unchecked. Measured with Gd alone, in other stacks: about −0.35 V from a cap of unknown dose, though +0.11 V without the gate's silicon overlayer (Caraveo-Frescas et al., Applied Physics Letters, 2012).", "limits": "There is no silicon channel, gate metal or fixed charge, and the layer was put at the interface by hand. The potentials have no explicit long-range electrostatics. PET-MAD's energies favour large dipoles more than r²SCAN's do, so it probably exaggerates differences between layers. The slab's free faces can set its gap. The melt's height is fixed by an assumed volume for each oxide, which the added thickness mostly repeats.", "note": "This is one small glass. Its step scatters from glass to glass by 0.6 to 1.2 V, depending on the layer, so only the mean of many is a prediction. A state's shares are of its weight inside VASP's PAW spheres, and another division would give other shares.", "zero_of_the_shifts": "The blank only adds HfO₂ to HfO₂, which should shift nothing, yet its vacuum step lies 0.26 ± 0.05 V from that of the stack with no layer, for an unknown cause. So the zero of these shifts is unsure by about that much, and those from the blank were mostly more negative than the measured ones. This layer's mean shift is negative from the blank and positive from the stack with no layer, so the calculation doesn't show which way it moves a threshold.", "threshold_shift_of_all_cells_V": {"mean": -0.164, "standard_error": 0.07, "cells": 128, "mean_from_the_stack_with_no_layer": 0.1}, "r2SCAN": {"vacuum_step_hafnia_less_silica_eV": -0.767, "slab_gap_eV": 3.706, "highest_filled_state_shares": {"O": 0.91, "Si": 0.0, "Hf": 0.05, "Gd": 0.03, "Ta": 0.0}, "lowest_empty_state_shares": {"O": 0.14, "Si": 0.0, "Hf": 0.08, "Gd": 0.03, "Ta": 0.76}, "threshold_shift_V": -0.826, "largest_force_left_eV_per_angstrom": 0.449, "dopants": {"Gd": {"effective_coordination_number": 5.12, "oxygen_bond_angstrom": 2.301, "share_of_its_oxygens_on_Si": 0.18, "share_of_its_oxygens_on_Hf": 0.59}, "Ta": {"effective_coordination_number": 5.08, "oxygen_bond_angstrom": 1.951, "share_of_its_oxygens_on_Si": 0.0, "share_of_its_oxygens_on_Hf": 0.65}}, "Si_O_Si_bridges": 48, "oxygens_on_one_Si": 1, "O_O_bonds": 0}, "structure_from_the_learned_potentials": {"cell_angstrom": [10.5, 10.5, 30.0], "elements": "O O O Si O O Si O O Si Si Si O O Si Si O Si O Si O Si Si Si O O Si O Si O O O Si Si O O Si O O Si O O Si O O O O O O O O O O Si O Si Si O O Si O O O O O O O O Si O O O O O O O Hf Hf Hf Hf Hf Hf O Hf O Hf O O O O Hf O Hf O O O Hf O O Hf O O O O O O Hf Hf O O O O Hf Hf O O O O O O O O O O Hf O O O O O Hf Hf Hf Hf O Hf O Hf O O O O O Hf O Gd O O Ta O O O Ta O Gd Gd Ta O O O O O O Gd O Ta O O", "tags": "100100001000001110111101111100100010100001000010111100110001100001110101211222212111111212221122221122111111212121212111212221212211222212121221111111111111111111111111", "positions_angstrom": [[1.076, 10.136, 12.933], [1.394, 6.51, 7.665], [8.62, 4.161, 5.407], [0.608, 6.407, 11.194], [8.257, 10.079, 8.947], [5.277, 7.773, 5.879], [3.845, 8.242, 6.447], [9.301, 0.424, 6.845], [4.915, 8.356, 10.413], [4.896, 7.31, 9.158], [1.675, 0.043, 9.033], [8.517, 4.153, 8.535], [9.757, 8.275, 7.579], [2.667, 0.768, 7.996], [8.358, 9.929, 10.559], [7.081, 2.256, 11.277], [3.564, 9.38, 12.475], [6.628, 7.547, 6.733], [4.429, 5.907, 9.888], [2.464, 0.041, 12.138], [4.06, 2.207, 10.184], [7.627, 7.806, 12.635], [4.367, 3.67, 6.45], [4.691, 8.321, 12.019], [9.928, 9.794, 11.0], [10.084, 5.26, 11.726], [8.499, 4.995, 11.42], [0.714, 7.684, 12.184], [2.022, 5.938, 6.282], [6.277, 7.185, 8.3], [7.676, 8.575, 11.099], [3.202, 4.806, 6.316], [3.911, 0.792, 6.985], [8.727, 9.536, 7.496], [6.534, 2.591, 9.772], [3.847, 7.892, 8.051], [10.406, 9.085, 12.386], [3.892, 2.138, 6.027], [4.679, 3.568, 8.039], [0.535, 7.675, 8.385], [0.061, 2.708, 6.576], [5.734, 2.192, 12.239], [7.195, 4.681, 6.078], [7.486, 8.92, 6.665], [1.434, 8.998, 8.629], [0.747, 5.16, 5.565], [7.258, 7.188, 14.209], [3.81, 9.864, 6.204], [0.088, 6.992, 9.783], [7.779, 0.803, 11.248], [6.032, 8.661, 12.875], [10.144, 2.266, 17.889], [7.202, 4.192, 7.615], [10.064, 4.243, 6.227], [8.029, 3.468, 11.823], [3.672, 5.601, 11.303], [5.148, 2.332, 8.968], [7.341, 6.294, 6.016], [0.371, 0.977, 8.832], [4.189, 2.505, 11.775], [2.203, 0.062, 10.55], [2.702, 7.331, 5.693], [9.688, 4.899, 7.678], [8.979, 2.593, 8.652], [5.714, 4.137, 5.6], [2.089, 5.755, 11.099], [3.97, 4.141, 11.992], [8.269, 5.014, 9.836], [9.943, 1.676, 7.7], [4.26, 6.726, 12.398], [5.21, 1.019, 7.981], [2.804, 5.569, 18.404], [9.981, 0.879, 24.593], [10.441, 5.946, 15.748], [9.935, 4.838, 20.936], [1.232, 3.272, 22.577], [2.984, 4.69, 23.058], [1.232, 2.027, 24.165], [8.237, 7.272, 24.168], [1.139, 8.734, 20.384], [6.484, 4.691, 23.057], [8.266, 0.909, 20.338], [5.062, 4.41, 19.296], [3.309, 3.354, 19.106], [9.036, 8.662, 13.208], [1.299, 5.63, 20.06], [3.259, 2.06, 20.698], [8.243, 8.521, 22.585], [2.822, 0.516, 16.272], [1.233, 5.8, 22.778], [9.984, 9.936, 23.071], [1.235, 8.522, 22.585], [8.863, 8.855, 18.126], [4.326, 1.55, 18.417], [9.988, 8.568, 24.547], [2.983, 8.57, 24.541], [8.233, 2.025, 24.163], [2.981, 3.322, 24.533], [1.603, 0.516, 18.931], [1.32, 4.822, 16.523], [9.982, 3.321, 24.538], [4.732, 0.552, 22.774], [7.716, 2.686, 19.47], [6.553, 0.039, 20.94], [8.159, 1.495, 14.797], [9.894, 2.102, 20.718], [9.791, 2.037, 16.027], [1.306, 1.501, 20.774], [4.735, 5.804, 22.77], [1.338, 3.349, 19.717], [6.481, 3.321, 24.529], [2.69, 10.02, 20.99], [2.981, 9.938, 23.067], [6.699, 4.108, 18.187], [2.988, 6.127, 24.586], [4.871, 7.313, 18.779], [8.235, 0.548, 22.779], [7.969, 8.194, 16.53], [8.26, 5.197, 18.897], [3.067, 4.818, 20.914], [2.983, 0.882, 24.589], [6.102, 2.529, 17.073], [1.231, 0.55, 22.78], [4.73, 3.278, 22.574], [6.482, 9.939, 23.066], [8.281, 0.13, 18.548], [6.485, 6.128, 24.585], [6.992, 4.352, 14.307], [8.239, 3.272, 22.577], [8.236, 5.801, 22.774], [8.393, 6.37, 20.573], [4.558, 6.15, 20.391], [4.731, 2.027, 24.159], [4.736, 7.274, 24.164], [9.984, 6.126, 24.59], [9.984, 4.687, 23.062], [2.569, 7.279, 20.366], [1.235, 7.273, 24.169], [8.259, 3.549, 16.415], [6.486, 8.57, 24.538], [10.419, 7.158, 20.497], [4.734, 8.526, 22.582], [6.48, 0.881, 24.587], [9.667, 3.565, 19.262], [2.619, 8.496, 17.284], [4.551, 0.409, 20.265], [4.91, 7.652, 15.863], [0.655, 3.256, 15.452], [6.827, 2.734, 15.244], [7.957, 7.947, 19.544], [6.174, 5.376, 16.702], [2.936, 3.206, 17.099], [3.756, 7.04, 17.261], [6.466, 5.828, 21.003], [8.322, 5.947, 15.706], [5.103, 5.482, 14.754], [4.248, 1.821, 16.455], [7.694, 6.247, 12.024], [4.77, 3.15, 15.051], [5.515, 0.656, 15.509], [10.161, 10.119, 20.924], [0.376, 8.773, 18.394], [0.314, 5.109, 18.317], [6.423, 9.062, 15.226], [3.087, 5.781, 15.858], [1.498, 10.129, 17.307], [0.007, 0.052, 16.295], [3.12, 1.512, 12.519]]}, "structure_after_r2SCAN": {"cell_angstrom": [10.5, 10.5, 30.0], "elements": "O O O Si O O Si O O Si Si Si O O Si Si O Si O Si O Si Si Si O O Si O Si O O O Si Si O O Si O O Si O O Si O O O O O O O O O O Si O Si Si O O Si O O O O O O O O Si O O O O O O O Hf Hf Hf Hf Hf Hf O Hf O Hf O O O O Hf O Hf O O O Hf O O Hf O O O O O O Hf Hf O O O O Hf Hf O O O O O O O O O O Hf O O O O O Hf Hf Hf Hf O Hf O Hf O O O O O Hf O Gd O O Ta O O O Ta O Gd Gd Ta O O O O O O Gd O Ta O O", "tags": "100100001000001110111101111100100010100001000010111100110001100001110101211222212111111212221122221122111111212121212111212221212211222212121221111111111111111111111111", "positions_angstrom": [[1.156, 10.179, 12.935], [1.394, 6.51, 7.665], [8.62, 4.161, 5.407], [0.538, 6.469, 11.238], [8.257, 10.079, 8.947], [5.277, 7.773, 5.879], [3.845, 8.242, 6.447], [9.301, 0.424, 6.845], [4.996, 8.359, 10.408], [4.896, 7.31, 9.158], [1.675, 0.043, 9.033], [8.517, 4.153, 8.535], [9.757, 8.275, 7.579], [2.667, 0.768, 7.996], [8.392, 9.959, 10.552], [7.042, 2.252, 11.263], [3.674, 9.422, 12.434], [6.628, 7.547, 6.733], [4.344, 5.936, 9.874], [2.534, 0.053, 12.119], [4.043, 2.19, 10.151], [7.69, 7.818, 12.618], [4.367, 3.67, 6.45], [4.758, 8.297, 12.017], [9.971, 9.932, 10.983], [10.004, 5.333, 11.788], [8.434, 4.998, 11.457], [0.516, 7.758, 12.219], [2.022, 5.938, 6.282], [6.277, 7.185, 8.3], [7.82, 8.545, 11.091], [3.202, 4.806, 6.316], [3.911, 0.792, 6.985], [8.727, 9.536, 7.496], [6.539, 2.602, 9.75], [3.847, 7.892, 8.051], [10.401, 9.254, 12.401], [3.892, 2.138, 6.027], [4.679, 3.568, 8.039], [0.535, 7.675, 8.385], [0.061, 2.708, 6.576], [5.694, 2.214, 12.194], [7.195, 4.681, 6.078], [7.486, 8.92, 6.665], [1.434, 8.998, 8.629], [0.747, 5.16, 5.565], [7.745, 7.254, 14.246], [3.81, 9.864, 6.204], [0.081, 7.008, 9.787], [7.715, 0.782, 11.244], [6.122, 8.486, 12.909], [11.006, 2.488, 18.05], [7.202, 4.192, 7.615], [10.064, 4.243, 6.227], [7.987, 3.455, 11.826], [3.621, 5.637, 11.315], [5.148, 2.332, 8.968], [7.341, 6.294, 6.016], [0.371, 0.977, 8.832], [4.16, 2.533, 11.732], [2.234, 0.037, 10.538], [2.702, 7.331, 5.693], [9.688, 4.899, 7.678], [8.979, 2.593, 8.652], [5.714, 4.137, 5.6], [2.031, 5.851, 11.196], [3.903, 4.147, 11.912], [8.278, 4.994, 9.853], [9.943, 1.676, 7.7], [4.262, 6.742, 12.373], [5.21, 1.019, 7.981], [3.635, 5.876, 18.471], [10.86, 1.18, 24.636], [11.324, 6.272, 15.822], [10.799, 5.148, 20.99], [2.111, 3.574, 22.62], [3.864, 4.991, 23.101], [2.111, 2.328, 24.208], [9.117, 7.573, 24.211], [2.026, 9.013, 20.461], [7.363, 4.992, 23.1], [9.161, 1.194, 20.398], [5.919, 4.71, 19.386], [4.167, 3.66, 19.192], [8.979, 9.039, 13.223], [2.176, 5.926, 20.124], [4.126, 2.362, 20.764], [9.122, 8.822, 22.628], [3.673, 0.864, 16.285], [2.113, 6.101, 22.82], [10.864, 10.237, 23.114], [2.114, 8.823, 22.628], [9.82, 9.219, 18.036], [5.148, 1.854, 18.466], [10.867, 8.869, 24.59], [3.862, 8.871, 24.584], [9.112, 2.326, 24.206], [3.861, 3.623, 24.576], [2.506, 0.868, 18.996], [2.204, 5.186, 16.636], [10.862, 3.622, 24.581], [5.612, 0.853, 22.817], [8.574, 2.967, 19.55], [7.459, 0.324, 21.008], [9.084, 1.744, 14.948], [10.762, 2.407, 20.806], [10.67, 2.342, 16.192], [2.174, 1.818, 20.849], [5.614, 6.105, 22.813], [2.206, 3.655, 19.782], [7.36, 3.622, 24.572], [3.558, 10.318, 21.052], [3.86, 10.239, 23.11], [7.568, 4.401, 18.3], [3.867, 6.428, 24.629], [5.774, 7.578, 18.894], [9.114, 0.849, 22.822], [8.946, 8.524, 16.417], [9.131, 5.478, 18.969], [3.934, 5.114, 20.977], [3.862, 1.183, 24.632], [6.921, 2.875, 17.189], [2.11, 0.851, 22.823], [5.61, 3.579, 22.617], [7.362, 10.24, 23.109], [9.139, 0.409, 18.608], [7.364, 6.429, 24.628], [7.948, 4.556, 14.406], [9.118, 3.573, 22.62], [9.115, 6.102, 22.817], [9.294, 6.699, 20.585], [5.437, 6.443, 20.483], [5.611, 2.328, 24.202], [5.615, 7.575, 24.207], [10.863, 6.427, 24.633], [10.864, 4.988, 23.105], [3.455, 7.572, 20.441], [2.114, 7.574, 24.212], [9.131, 3.81, 16.586], [7.365, 8.871, 24.581], [11.312, 7.452, 20.556], [5.613, 8.827, 22.625], [7.36, 1.182, 24.63], [10.528, 3.858, 19.35], [3.566, 8.865, 17.444], [5.431, 0.687, 20.306], [5.843, 8.065, 16.025], [1.534, 3.569, 15.647], [7.71, 2.961, 15.384], [8.974, 8.21, 19.422], [7.054, 5.67, 16.797], [3.831, 3.568, 17.159], [4.681, 7.384, 17.343], [7.361, 6.19, 21.048], [9.17, 6.206, 15.755], [5.988, 5.777, 14.827], [5.086, 2.17, 16.524], [7.54, 6.235, 12.009], [5.66, 3.481, 15.12], [6.466, 1.059, 15.531], [11.06, 10.427, 20.978], [1.284, 9.092, 18.477], [1.164, 5.394, 18.392], [7.385, 9.423, 15.184], [3.976, 6.15, 15.948], [2.399, 10.456, 17.4], [0.828, 0.314, 16.446], [3.12, 1.54, 12.502]]}, "run_times": ["melt and quench of 2 cells with the learned potential PET-MAD, 64 runs (168 atoms): 2,312 to 5,656 s each on 4 vCPUs (AMD EPYC, Intel Xeon).", "r²SCAN relaxation in VASP, 128 runs (168 atoms): 1,260 to 5,704 s each on 16 vCPUs (AMD EPYC, Intel Xeon).", "HSE06 single point in VASP, 4 runs (168 atoms): 2,047 to 4,325 s each on 16 vCPUs (AMD EPYC)."]}